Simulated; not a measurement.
{"formula": "Na2TaVSe4", "space_group": "P-6m2", "property": "orbital make-up of the electronic states", "method": {"name": "r²SCAN, with Löwdin's projections of the states", "program": "our DFT code", "known_error": "In our tests on 61 crystals, our DFT code and VASP agreed within 0.05 eV on a centre and 1 point on a share nine times in ten, but another choice of orbitals often changes a share by 10 to 60% of itself, and typically moves a centre by 0.1 eV, or by 0.3 for an early metal's d and 0.7 for a metal's p."}, "notes": ["Our DFT code projects the states on free atoms' orbitals, made orthogonal by Löwdin's method, and our own script averages over energy, so counts and shares are approximate.", "A shell's centre is the mean energy of the middle 80% of its filled states, over all its element's atoms, and its marks are the means around their 10% and 90% points. Its count includes its share of the bonds, so a formally empty shell has one too.", "Energies are from the Fermi level, and states are counted down to −17 eV. A shell may have gaps between its marks, so its centre is a mean and needn't be a level. Weight in a distant band can pull a mark far out, and the centre too.", "Densities of states are of both spins, and are converged to about 5%, except beside narrow peaks and in dips. Those at the Fermi level are averaged over about 0.1 eV, so beside a steep edge they take in its tail.", "The rest of the states lies in shells that aren't named, such as most elements' outer s, or in no orbital, as between the atoms. Most metals' empty p shells aren't projected on, so their neighbours' counts and shares take in part of that weight.", "These states are calculated without spin–orbit coupling, which would split Se 4p and Ta 5d.", "The remaining notes are on the crystal's structure and ground state.", "r²SCAN can give a metal moments that are too large, or that the real one lacks, and can choose the wrong order."], "caution": "The crystal's structure or ground state is in some doubt; see the notes after the results.", "values": {"filled_shells": {"Ta 5d": {"electrons_per_atom": 4.0, "centre_eV": -2.83, "lower_mark_eV": null, "upper_mark_eV": -0.4}, "V 3d": {"electrons_per_atom": 3.7, "centre_eV": -2.19, "lower_mark_eV": -5.2, "upper_mark_eV": -0.7}, "Se 4p": {"electrons_per_atom": 4.7, "centre_eV": -3.84, "lower_mark_eV": -5.7, "upper_mark_eV": -2.2}}, "states_at_the_fermi_level_per_eV_per_atom": 0.17, "mean_states_per_eV_per_atom_in_ranges_from_the_fermi_level": {"−1.5 to 0 eV": 0.33, "−0.3 to 0 eV": 0.15, "0 to 0.3 eV": 0.22, "0 to 1.5 eV": 0.27}, "shares_at_the_fermi_level_percent": {"Ta 5d": 39, "V 3d": 38, "Se 4p": 16, "the rest": 7}, "states_at_the_fermi_level_per_eV_per_atom_of_its_element": {"Ta 5d": 0.54, "V 3d": 0.54, "Se 4p": 0.057}}, "structure": {"cell": {"a": 3.563, "c": 14.701}, "sites": [["Na", "2g", 0, 0, 0.2537], ["Ta", "1a", 0, 0, 0], ["V", "1b", 0, 0, 0.5], ["Se", "2h", "1/3", "2/3", 0.111], ["Se", "2i", "2/3", "1/3", 0.3945]], "relaxed_in": "r²SCAN", "starting_structure": "a calculated one from the Open Quantum Materials Database"}, "ground_state": {"method": "r²SCAN", "program": "our DFT code", "energy_above_hull_meV_per_atom": 49, "magnetic_order": "antiferromagnetic"}, "notes_on_the_results": {"notes": ["Part of Ta 5d lies far down, among the s bands, which pull its lower mark down to −8.4 eV, so that isn't given as a value.", "Within 1.5 eV of the Fermi level the density of states, per eV and atom and averaged over about 0.1 eV, is highest (0.75) at −0.70 eV. It stays above half of that from −0.93 to −0.53 eV. Within 1.5 eV of the Fermi level it is lowest (0.030) at +0.85 eV.", "The remaining notes are on the crystal's structure and ground state.", "In its magnetic order, a distortion shifts atoms by up to 0.02 Å, which is averaged out in the structure that is given.", "The ground state's bands, in r²SCAN, touch or overlap only slightly, and that functional can close a real gap.", "Spin–orbit coupling takes the ground state's density of states at the Fermi level from 0.17 to 0.12 per eV per atom."]}, "run_times": {"this_property": ["Our DFT code, r²SCAN single point with density of states (32 atoms, 90 k-points, 495-point k-mesh for the density of states, spin-polarised): 8.0 min on 16 vCPUs (Intel Xeon)."]}}